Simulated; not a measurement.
{"formula": "Ca8IrPd2", "space_group": "C2/m", "property": "electric field gradients and quadrupole couplings", "method": {"name": "r²SCAN", "program": "our DFT code", "known_error": "These runs use's own PAW data, which differ from the ground state's."}, "notes": ["The gradients are for atoms at rest. Vzz is the tensor's principal value of largest size. A coupling is the size of eQVzz/h, for the isotope's tabulated quadrupole moment Q (Stone, IAEA, INDC(NDS)-0833, 2021). A site's number counts its element's sites in the structure's order.", "Spin–orbit coupling is left out, which can move the gradients at and beside Ir. In our tests it moved some heavy elements' by next to nothing, and Bi's in Bi₂Se₃ by over half."], "caution": "Some of these results are doubtful; see the notes after them.", "values": {"sites": {"Ca1": {"Vzz_1e21_V_per_m2": -2.77, "asymmetry": 0.47, "isotope": "43Ca", "quadrupole_coupling_size_MHz": 2.73, "highest_NQR_line_MHz": 0.572}, "Ca2": {"Vzz_1e21_V_per_m2": -2.01, "asymmetry": 0.22, "isotope": "43Ca", "quadrupole_coupling_size_MHz": 1.98, "highest_NQR_line_MHz": 0.423}, "Ca3": {"Vzz_1e21_V_per_m2": 0.75, "asymmetry": 0.83, "isotope": "43Ca", "quadrupole_coupling_size_MHz": 0.741, "highest_NQR_line_MHz": 0.147}, "Ca4": {"Vzz_1e21_V_per_m2": 2.33, "asymmetry": 0.16, "isotope": "43Ca", "quadrupole_coupling_size_MHz": 2.3, "highest_NQR_line_MHz": 0.491}, "Ir": {"Vzz_1e21_V_per_m2": -8.9, "asymmetry": 0.34, "Vzz_axis": "at 60° to its shortest bond (to Ca)", "isotope": "191Ir", "quadrupole_coupling_size_MHz": 176, "highest_NQR_line_MHz": 89.5}, "Pd": {"Vzz_1e21_V_per_m2": -2.81, "asymmetry": 0.2, "isotope": "105Pd", "quadrupole_coupling_size_MHz": 44.9, "highest_NQR_line_MHz": 13.4}}}, "structure": {"cell": {"a": 18.521, "b": 5.001, "c": 7.043, "beta": 106.93}, "sites": [["Ca", "4i", 0.091, 0, 0.4232], ["Ca", "4i", 0.1623, 0, 0.9599], ["Ca", "4i", 0.29, 0, 0.6831], ["Ca", "4i", 0.4667, 0, 0.1908], ["Ir", "2a", 0, 0, 0], ["Pd", "4i", 0.3147, 0, 0.2933]], "relaxed_in": "r²SCAN", "starting_structure": "a calculated one from the Alexandria database"}, "ground_state": {"method": "r²SCAN", "program": "our DFT code", "energy_above_hull_meV_per_atom": 76, "magnetic_order": "none"}, "notes_on_the_results": {"notes": ["By Löwdin's projections in our DFT code, Ir's d orbitals hold 8.38 electrons, and dxy + dx²−y² − (dxz + dyz)/2 − dz² is +0.02, with z along the axis of Vzz. These counts move charge from anions to cations, so they compare only between sites with like neighbours, and to about 0.03 electron. A positive imbalance makes Vzz more positive, but uneven p orbitals, which aren't counted, often outweigh it.", "The gradient at Pd is what is left of large parts that cancel. In our repeats of gradients over 0.3 × 10²¹ V/m² that passed our other checks, our DFT code's and VASP's sizes differed by over a quarter at 3 of 36 sites of Pd.", "The gradient at Ir is less sure than the known error says.", "At Ca1, Ca2, Ca3, Ca4 and Pd, a coarser mesh of k-points may change the gradient by up to a quarter, or by 0.04 × 10²¹ V/m² where it is small.", "Where the asymmetry is near 1, Vzz's sign and axis say little."]}, "run_times": {"this_property": ["Our DFT code, r²SCAN single point with electric field gradients (11 atoms, 720 k-points): 2.2 min on 4 vCPUs (Intel Xeon).", "Our DFT code, r²SCAN single point with electric field gradients on a coarser k-mesh as a check (11 atoms, 336 k-points): 84 s on 4 vCPUs (Intel Xeon).", "Our DFT code, r²SCAN single point (11 atoms, 336 k-points): 19 s on 16 vCPUs (Intel Xeon).", "Together these used 19 vCPU-minutes."]}}